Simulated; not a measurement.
{"material": "amorphous Ta₅₀Ti₅₀ oxide", "family": "optical oxide films and glasses", "design": {"base": "Ti", "second": "Ta", "second_percent": 50, "third": null, "third_percent": 0, "fourth": null, "fourth_percent": 0}, "nominal_atomic_percent": {"O": 69.23, "Ta": 15.38, "Ti": 15.38}, "method": "One cell of this glass, which learned potentials quenched from the melt and DFT then relaxed. One cell's values scatter about the glass's. Springs kept the hot anions from pairing. So fast a quench leaves more disorder than a real glass has, and the composition may really crystallise or unmix. VASP then calculated the cells in r²SCAN+rVV10 at one k-point, without spin. A cell counts as relaxed if no force is over 0.15 eV/Å. A learned potential proposes how the ions follow a strain or a field, and directions in which it slides are pinned. That can leave one cell's modulus a fifth too high. The moduli are Voigt's averages, an upper bound. Neighbours are counted within 1.32 times the cation's usual distance to its three nearest anions, and their means are over the cations. The mean bond length averages each kind of bond's median. The formation energy is from the elements' crystals and molecules, whose runs had their own cutoff and k-meshes, with no correction. The electrons' responses are plain r²SCAN's. The spectrum is of independent electrons on a finer mesh, with the empty bands raised by HSE06's shift. Tauc's line is fitted where α is 30,000 to 200,000 per cm, and no gap is given where it ends well below the cells' lowest transitions. The index is at 633 nm, from ε∞ in a finite field, with that spectrum's dispersion.", "check_against_measurements": {"summary": "Against measurements on dense films and bulk glasses of oxides and oxynitrides, this method's mean error, and its root-mean-square error in a change, were: density 1% low and 5% (45 cases); Young's modulus 18% low and 21% (29 cases); index 1% high and 3% (34 cases); dielectric constant κ 3% low and 37% (76 cases); Tauc gap 13% low and 23% (31 cases, and 1 with no value). Over amorphous materials of all sorts, they were 1% high and 2% for 50 bond lengths, and 1% high and 13% for 53 coordination numbers. No formation energy or thermal conductivity was compared.", "properties": {"density": {"bar": "met", "least_change_taken_as_resolved": "12%"}, "Young's modulus": {"bar": "missed, with an error in a change of 21% (23% among films), against a bar of 11% and 64% for predicting no change", "least_change_taken_as_resolved": "26%"}, "refractive index": {"bar": "missed, with an error in a change of 4.1% among films, against a bar of 3.5% and 19% for predicting no change", "least_change_taken_as_resolved": "7%"}, "dielectric constant κ": {"bar": "missed, with an error in a change of 37% (45% among films), against a bar of 15% and 90% for predicting no change", "least_change_taken_as_resolved": "57%"}, "Tauc gap": {"bar": "missed, with an error in a change of 23%, against a bar of 9% and 39% for predicting no change", "least_change_taken_as_resolved": "26%"}, "mean bond length": {"bar": "missed, with an error in a change of 2.7% among films, against a bar of 2% and 22% for predicting no change", "least_change_taken_as_resolved": "4%"}, "mean coordination number": {"bar": "missed, with an error in a change of 13% (15% among films), against a bar of 10% and 69% for predicting no change", "least_change_taken_as_resolved": "17%"}}}, "atoms_in_the_cell": {"O": 72, "Ta": 16, "Ti": 16}, "density_g_per_cm3": 6.385, "youngs_modulus_gpa": 108.851, "mean_coordination": 5.844, "mean_bond_length_angstrom": 1.964, "formation_energy_ev_per_atom": -3.157, "static_dielectric_constant": 24.673, "refractive_index": 2.319, "tauc_gap_ev": 4.092, "bulk_modulus_gpa": 89.665, "shear_modulus_gpa": 41.941, "electronic_dielectric_constant": 5.096, "hse06_gap_between_levels_at_gamma_ev": 4.171, "failures": [], "structure_from_the_learned_potential": {"cubic_cell_side_angstrom": 10.818, "positions_angstrom": {"O": [[2.28, 2.752, 2.025], [8.35, 0.094, 9.206], [4.743, 9.653, 10.343], [2.47, 3.827, 4.552], [6.072, 4.924, 4.862], [0.679, 3.728, 10.787], [4.055, 0.728, 2.806], [10.818, 10.355, 5.272], [3.46, 4.295, 10.674], [10.448, 1.791, 1.735], [8.304, 3.402, 4.045], [4.894, 5.202, 7.332], [2.587, 5.52, 8.593], [6.361, 3.969, 1.244], [8.379, 9.162, 4.258], [2.438, 0.355, 0.613], [1.778, 6.374, 0.366], [6.503, 8.244, 9.273], [9.33, 8.638, 9.961], [0.071, 4.786, 7.559], [9.836, 6.675, 1.239], [8.769, 6.476, 8.5], [5.844, 7.811, 4.247], [5.341, 8.134, 6.776], [0.87, 1.65, 7.072], [9.715, 5.932, 4.789], [9.267, 1.093, 6.949], [6.887, 6.371, 0.332], [1.073, 5.274, 2.516], [4.853, 9.271, 1.867], [0.9, 8.976, 0.91], [9.476, 1.019, 3.959], [2.066, 1.246, 4.867], [6.974, 2.277, 8.798], [3.851, 2.221, 8.722], [8.615, 4.26, 10.166], [5.604, 4.267, 9.719], [2.829, 10.408, 6.596], [5.17, 6.903, 1.848], [9.196, 3.861, 1.664], [2.623, 3.494, 7.085], [9.632, 10.17, 1.773], [10.52, 9.814, 8.013], [5.301, 1.527, 0.282], [7.01, 1.734, 6.002], [8.217, 4.345, 6.707], [3.72, 4.935, 2.226], [4.809, 2.806, 3.859], [1.061, 7.776, 8.931], [9.922, 7.769, 6.679], [3.333, 8.517, 8.541], [1.52, 8.507, 6.028], [10.512, 0.708, 10.414], [0.06, 8.163, 3.574], [7.84, 5.807, 2.949], [4.415, 6.815, 10.318], [7.291, 9.325, 0.794], [1.796, 0.202, 8.691], [1.38, 5.906, 5.345], [1.125, 10.55, 3.016], [5.95, 10.3, 4.969], [2.488, 7.343, 2.808], [9.9, 2.622, 8.891], [3.458, 9.35, 4.113], [10.751, 3.21, 5.24], [5.662, 10.782, 7.938], [4.351, 1.561, 6.037], [3.873, 6.529, 4.758], [6.972, 1.318, 3.055], [7.791, 9.445, 7.063], [7.35, 6.821, 5.886], [8.081, 1.841, 0.625]], "Ta": [[8.621, 2.185, 2.666], [5.863, 8.18, 0.366], [5.823, 1.344, 4.638], [5.066, 5.265, 0.724], [1.952, 10.111, 4.824], [9.147, 4.687, 8.253], [5.428, 6.35, 5.917], [2.916, 1.494, 7.216], [2.603, 5.516, 3.708], [9.876, 2.757, 0.013], [0.746, 7.334, 1.705], [7.99, 5.137, 4.794], [4.228, 0.142, 1.004], [3.938, 4.164, 8.654], [1.607, 9.237, 7.863], [7.342, 0.807, 7.725]], "Ti": [[2.594, 6.974, 9.593], [8.964, 8.354, 8.109], [6.564, 2.726, 10.59], [8.784, 10.045, 10.812], [10.635, 0.81, 8.485], [10.434, 1.429, 5.595], [3.125, 2.258, 3.572], [5.188, 9.074, 8.393], [8.363, 5.561, 1.267], [1.119, 4.197, 6.15], [0.695, 0.107, 1.304], [4.367, 8.024, 3.237], [0.018, 7.242, 5.269], [6.969, 8.849, 5.403], [9.85, 9.893, 3.608], [1.983, 4.275, 1.083]]}}, "structure_relaxed_by_dft": {"cubic_cell_side_angstrom": 10.777, "positions_angstrom": {"O": [[2.276, 2.748, 2.078], [8.408, 0.14, 9.124], [4.723, 9.654, 10.306], [2.501, 3.806, 4.594], [6.025, 4.89, 4.848], [0.697, 3.727, 10.74], [4.075, 0.725, 2.853], [10.741, 10.241, 5.252], [3.47, 4.255, 10.641], [10.451, 1.765, 1.744], [8.23, 3.356, 4.025], [4.901, 5.189, 7.331], [2.575, 5.514, 8.573], [6.412, 3.994, 1.257], [8.342, 9.077, 4.213], [2.467, 0.385, 0.623], [1.793, 6.318, 0.395], [6.501, 8.255, 9.225], [9.272, 8.622, 9.938], [0.03, 4.782, 7.532], [9.801, 6.612, 1.208], [8.696, 6.427, 8.489], [5.842, 7.751, 4.236], [5.319, 8.138, 6.741], [0.854, 1.728, 7.076], [9.692, 5.855, 4.813], [9.25, 1.106, 6.867], [6.882, 6.382, 0.328], [1.061, 5.239, 2.538], [4.822, 9.238, 1.864], [0.912, 8.924, 0.878], [9.442, 0.983, 3.944], [1.883, 1.225, 4.846], [6.982, 2.255, 8.745], [3.912, 2.192, 8.641], [8.52, 4.195, 10.162], [5.614, 4.261, 9.7], [2.785, 10.372, 6.563], [5.167, 6.885, 1.855], [9.188, 3.821, 1.674], [2.614, 3.499, 7.108], [9.602, 10.124, 1.74], [10.476, 9.781, 7.973], [5.323, 1.567, 0.302], [6.918, 1.763, 5.965], [8.158, 4.293, 6.684], [3.711, 4.934, 2.227], [4.82, 2.851, 3.749], [1.037, 7.753, 8.937], [9.843, 7.756, 6.668], [3.316, 8.488, 8.513], [1.519, 8.435, 6.019], [10.51, 0.726, 10.371], [0.059, 8.09, 3.555], [7.823, 5.788, 2.948], [4.413, 6.804, 10.281], [7.241, 9.352, 0.792], [1.785, 0.227, 8.652], [1.378, 5.87, 5.358], [1.119, 10.465, 2.992], [5.935, 10.268, 4.917], [2.481, 7.313, 2.805], [9.844, 2.633, 8.858], [3.464, 9.32, 4.123], [10.715, 3.203, 5.163], [5.622, 10.776, 7.878], [4.202, 1.568, 5.829], [3.855, 6.533, 4.742], [6.945, 1.263, 2.995], [7.753, 9.453, 7.026], [7.336, 6.783, 5.886], [8.087, 1.78, 0.609]], "Ta": [[8.596, 2.144, 2.644], [5.839, 8.165, 0.372], [5.776, 1.362, 4.551], [5.07, 5.241, 0.741], [1.915, 10.035, 4.802], [9.07, 4.626, 8.238], [5.419, 6.337, 5.898], [2.885, 1.492, 7.194], [2.584, 5.492, 3.73], [9.869, 2.735, 0.037], [0.728, 7.291, 1.711], [7.948, 5.091, 4.774], [4.255, 0.173, 1.021], [3.929, 4.155, 8.621], [1.585, 9.202, 7.841], [7.344, 0.789, 7.62]], "Ti": [[2.577, 6.958, 9.582], [8.869, 8.303, 8.119], [6.599, 2.746, 10.506], [8.734, 10.06, 10.772], [10.554, 0.82, 8.442], [10.475, 1.415, 5.517], [3.121, 2.254, 3.621], [5.158, 9.073, 8.348], [8.31, 5.513, 1.257], [1.087, 4.164, 6.157], [0.724, 0.083, 1.278], [4.339, 7.991, 3.241], [10.771, 7.199, 5.282], [6.924, 8.835, 5.367], [9.798, 9.834, 3.584], [1.996, 4.261, 1.098]]}}, "run_times": ["melt and quench on the learned potential PET-MAD-S 1.6 (with VASP's single points, to correct its pressure), 6 runs (104 atoms): 6,145 to 13,523 s each on 4 vCPUs (AMD EPYC, Intel Xeon).", "r²SCAN+rVV10 relaxation in VASP, 6 runs (104 atoms): 389 to 1,307 s each on 16 vCPUs (AMD EPYC, Intel Xeon).", "r²SCAN response to a field in VASP, 4 runs (104 atoms): 1,064 to 2,520 s each on 16 vCPUs (AMD EPYC).", "r²SCAN+rVV10 force constants in VASP, 4 runs (104 atoms): 626 to 996 s each on 16 vCPUs (AMD EPYC).", "r²SCAN+rVV10 elastic constants in VASP, 5 runs (104 atoms): 950 to 1,545 s each on 16 vCPUs (AMD EPYC).", "HSE06 levels in VASP, 4 runs (104 atoms): 251 to 397 s each on 16 vCPUs (AMD EPYC).", "r²SCAN optical spectrum in VASP, 4 runs (104 atoms): 522 to 839 s each on 16 vCPUs (AMD EPYC, Intel Xeon).", "r²SCAN+rVV10 elastic constants in VASP, with no result: 1,090 s on 16 vCPUs (AMD EPYC)."]}